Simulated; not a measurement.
{"formula": "Cd3Se2S", "space_group": "Cc", "property": "surface energy and band edges", "of": {"face": "(0 1 0)", "termination": "Cd2SeS, with Cd2Se2 at 2.15 Å beneath it as cut"}, "method": {"name": "r²SCAN+rVV10 on a slab, with HSE06 for the band edges that are marked so", "program": "dft", "known_error": "In our tests on ten faces, ionisation energies were on average 0.4 eV off in HSE06 and 0.8 in r²SCAN, and up to 1.1 and 1.7 too low (MgO), and seven faces' affinities 0.3 and 0.4 eV off on average, and up to 0.9 and 1.2; the surface energy is untested."}, "notes": ["The cut breaks 3.9 Cd–S (2.54 Å) and 3.9 Cd–Se (2.64 Å) bonds per nm², for the two new faces together.", "The slab is bare and stoichiometric. A learned potential (PET-OMat) chose its cut and starting positions, from which r²SCAN+rVV10 relaxed it, with its middle held. A reconstruction may have been missed.", "The remaining notes are on the crystal's structure and ground state.", "The gap in r²SCAN+rVV10 is typically 20 to 30% too narrow, by our tests."], "values": {"surface_energy_J_per_m2": 0.52, "ionisation_energy_eV": 6.05, "electron_affinity_eV": 4.89, "ionisation_energy_hse06_eV": 6.35, "electron_affinity_hse06_eV": 4.66, "gap_at_face_eV": 1.16, "tensile_surface_stress_averaged_over_directions_N_per_m": 0.2, "outer_atoms_move_out_from_slab_middle_A": {"Se": 0.24, "Cd": -0.49, "S": 0.13}}, "structure": {"cell": {"a": 7.366, "b": 12.766, "c": 7.362, "beta": 109.42}, "sites": [["Cd", "4a", 0, 0.0779, 0], ["Cd", "4a", 0.0025, 0.2439, 0.5121], ["Cd", "4a", 0.0154, 0.4163, 0.0131], ["Se", "4a", 0.3802, 0.084, 0.1332], ["Se", "4a", 0.3814, 0.2524, 0.6327], ["S", "4a", 0.3809, 0.4185, 0.1338]], "relaxed_in": "r²SCAN+rVV10", "starting_structure": "a calculated one from the Alexandria database", "slab": {"atoms": 36, "thickness_A": 19.1, "surface_cell": {"a": 7.36, "b": 7.37, "gamma": 109.4}}}, "ground_state": {"method": "r²SCAN+rVV10", "program": "dft", "energy_above_hull_meV_per_atom": 3, "magnetic_order": "none"}, "notes_on_the_results": {"notes": ["Another cut of this face gives 0.5 J/m², as the mean of its two sides."]}, "run_times": {"this_property": ["The learned potential PET-OMat, first guess at the structure, which DFT may not use (12 atoms): 11 s on 4 vCPUs (AMD EPYC).", "The learned potential PET-OMat, screening and relaxations of candidate slabs, 3 runs (at most 128 atoms): from 39 s (1 face) to 3.6 min (15 faces) on 16 vCPUs (Intel Xeon), summing to 5.4 min.", "r²SCAN+rVV10 single point, 18 runs: from 16 s (24 atoms, 9 k-points, cell with vacuum) to 6.9 min (72 atoms, 40 k-points, cell with vacuum) on 16 vCPUs (AMD EPYC), summing to 29 min.", "r²SCAN+rVV10 single point, 6 runs: from 17 s (12 atoms, 36 k-points) to 40 s (24 atoms, 9 k-points, cell with vacuum) on 4 vCPUs (AMD EPYC), summing to 3.0 min.", "r²SCAN+rVV10 relaxation in a fixed cell, 9 runs (cell with vacuum): from 34 s (24 atoms, 9 k-points, 5 steps) to 2.5 min (96 atoms, 4 k-points, 4 steps) on 16 vCPUs, summing to 12 min.", "r²SCAN+rVV10 single point with band energies, 3 runs (cell with vacuum): from 80 s (36 atoms, 9 k-points, bands at 20 k-points) to 6.5 min (96 atoms, 4 k-points, bands at 14 k-points) on 16 vCPUs, summing to 10 min.", "r²SCAN+rVV10 single point with band energies, 2 runs (12 atoms, bands at 1 k-point): 21 s (3×3×3 k-mesh) and 36 s (60 k-points) on 4 vCPUs (AMD EPYC).", "HSE06 single point with band energies (12 atoms, 60 k-points, bands at 1 k-point): 47 s on 16 vCPUs (AMD EPYC).", "HSE06 single point, 4 runs (cell with vacuum): from 5.3 min (24 atoms, 4 k-points) to 13 min (24 atoms, 9 k-points) on 16 vCPUs (AMD EPYC), summing to 30 min.", "Together these used 23 vCPU-hours.", "These runs were for 5 cuts of its faces together."]}}